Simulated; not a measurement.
{"formula": "LaCoRhP2", "space_group": "I-4m2", "property": "electric field gradients and quadrupole couplings", "method": {"name": "r²SCAN", "program": "dft", "known_error": "In our tests on 74 crystals, none a known magnet or with a U, 83 quadrupole couplings lay typically 10% from the measured ones, but small ones can be far off, and in four salts with nearly degenerate d orbitals Fe's Mössbauer splittings were mostly 1.6 to 3 times too large."}, "notes": ["The gradients are for atoms at rest. Vzz is the tensor's principal value of largest size. A coupling is the size of eQVzz/h, for the isotope's tabulated quadrupole moment Q (Stone, IAEA, INDC(NDS)-0833, 2021).", "The gradients are those of the magnetic state, whose order, uneven filling of the orbitals or slight distortion can give a site a gradient or an asymmetry that the structure's symmetry forbids. Where it makes a site's atoms differ, the largest is given. An NQR line leaves out the hyperfine field of that order, which would split it.", "The remaining notes are on the crystal's structure and ground state.", "r²SCAN puts the magnetic metals Cr, Fe and Co too low in energy beside many of their compounds, so one that has been made can seem unstable, most of all where that element is among its competing phases.", "r²SCAN can give a metal moments that are too large, or that the real one lacks, and can choose the wrong order."], "caution": "Some of these results are doubtful; see the notes after them.", "values": {"sites": {"La": {"Vzz_1e21_V_per_m2": -1.31, "asymmetry": 0.06, "isotope": "139La", "quadrupole_coupling_size_MHz": 6.5, "highest_NQR_line_MHz": 1.39}, "Co": {"Vzz_1e21_V_per_m2": 0.54, "asymmetry": 0.03, "Vzz_axis": "along c", "isotope": "59Co", "quadrupole_coupling_size_MHz": 5.5, "highest_NQR_line_MHz": 1.18}, "Rh": {"Vzz_1e21_V_per_m2": 0.86, "asymmetry": 0.3}, "P": {"Vzz_1e21_V_per_m2": 1.06, "asymmetry": 0.45}}}, "structure": {"cell": {"a": 3.907, "c": 11.217}, "sites": [["La", "2a", 0, 0, 0], ["Co", "2c", 0, 0.5, 0.25], ["Rh", "2d", 0, 0.5, 0.75], ["P", "4e", 0, 0, 0.357]], "relaxed_in": "r²SCAN", "starting_structure": "a calculated one from the Alexandria database"}, "ground_state": {"method": "r²SCAN", "program": "dft", "energy_above_hull_meV_per_atom": 43, "magnetic_order": "antiferromagnetic"}, "notes_on_the_results": {"notes": ["By Löwdin's projections, Co's d orbitals hold 7.88 electrons, and dxy + dx²−y² − (dxz + dyz)/2 − dz² is −0.07, with z along the axis of Vzz. These counts move charge from anions to cations, so they compare only between sites with like neighbours, and to about 0.03 electron. A positive imbalance makes Vzz more positive, but uneven p orbitals, which aren't counted, often outweigh it.", "At La, Rh and P, a coarser mesh of k-points may change the gradient by up to a quarter, or by 0.04 × 10²¹ V/m² where it is small."]}, "run_times": {"this_property": ["r²SCAN single point with electric field gradients, 2 runs (10 atoms, spin-polarised): 74 s (1,024 k-points) and 2.5 min (2,304 k-points) on 16 vCPUs (AMD EPYC).", "r²SCAN single point (10 atoms, 640 k-points, spin-polarised): 75 s on 16 vCPUs (AMD EPYC).", "Together these used 79 vCPU-minutes."]}}